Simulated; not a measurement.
{"formula": "NiRu", "space_group": "Pmmn", "property": "altermagnetism and spin splitting", "method": {"name": "r²SCAN", "program": "dft", "known_error": "Its classing of a given order agreed with a second analysis for all 137 antiferromagnets in our tests, so it is as sure as the calculated order and structure."}, "caution": "The crystal's structure or ground state is in some doubt; see the notes after the results.", "values": {"is_altermagnet": false, "largest_spin_moment_within_a_sphere_μB": 0.34}, "structure": {"origin_choice": 2, "cell": {"a": 2.63, "b": 3.625, "c": 5.085}, "sites": [["Ni", "2a", 0.25, 0.25, 0.1134], ["Ru", "2a", 0.25, 0.25, 0.6243]], "relaxed_in": "r²SCAN", "starting_structure": "a calculated one from the Alexandria database"}, "ground_state": {"method": "r²SCAN", "program": "dft", "energy_above_hull_meV_per_atom": 113, "magnetic_order": "antiferromagnetic", "kind_of_order_is_decided_in_this_method": false}, "notes_on_the_results": {"notes": ["In the calculated order, spins are parallel out to 4.49 Å, and opposed in all of the Ni–Ni pairs at 4.53 Å and in all at 5.09 Å. The real crystal's pattern can be another.", "It isn't an altermagnet, since a translation takes one spin's atoms to the other's, which makes the two spins' bands the same at every k-point. None of the orders that were searched is one.", "The remaining notes are on the crystal's structure and ground state.", "The magnetic order is undecided, since the lowest states are too close to rank with confidence. DFT often gives a metal weak moments that the real one lacks, so this one's may not be real."]}}